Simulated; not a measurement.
{"formula": "C8H3BrS3", "space_group": "P2_1/c", "property": "relaxed structure and formation energy", "method": {"name": "r²SCAN+rVV10", "program": "dft", "known_error": "On molecular and organic crystals with hydrogen in our tests, none with a Hubbard U, it put 14 formation energies 0.1 eV per atom below their measured enthalpies, and made volumes 5% too small, on average. Its competing phases and elements may have used any of our builds. Put on one zero, their energies agreed within 0.13 meV per atom in nine of ten, but about one magnetic run in fifty ended in another state."}, "notes": ["The hull is built from a list of measured and predicted phases of these elements, in the same method. Most of those were relaxed by a learned potential and then loosely by DFT, which in a few left the potential's cell as it was.", "The formation energy leaves out zero-point energy, which matters with so much hydrogen.", "The cohesive energy is relative to free atoms, and not to free molecules.", "An organic compound can lie far above the hull and still keep, since its bonds change only over high barriers.", "The groups are judged by their atoms' distances, and leave out bonds to metals.", "A label such as C1 counts that element's sites, in the structure's order.", "The formation energy is relative to graphite, H₂ molecules, orthorhombic S₈ and solid Br₂.", "Our list of phases has no other structure of this formula, so none was compared.", "In a crystal of molecules, the gap in r²SCAN+rVV10 was typically 35 to 45% narrower than by G₀W₀ in our tests."], "values": {"formation_energy_eV_per_atom": 0.179, "energy_above_hull_meV_per_atom": 263, "cohesive_energy_eV_per_atom": 5.11, "band_gap_eV": 2.98, "gap_is_direct": false, "least_direct_gap_eV": 3.0, "density_g_per_cm3": 2.13, "volume_Å3_per_atom": 14.28, "magnetic_order": "none", "covalent_groups_of_non_metals_per_formula_unit": {"C8H3BrS3": 1}, "dimensions_of_bonding": 0, "is_polar": false, "nearest_neighbours_Å": {"C–H": 1.08, "C–C": 1.36, "C–S": 1.71, "C–Br": 1.89}, "neighbours": {"C1, C4 and C8": "1 H at 1.08 Å, 1 C at 1.36 to 1.37 Å and 1 S at 1.71 to 1.73 Å (C–C–S 109 to 111°)", "C2": "2 C at 1.37 and 1.44 Å (114° apart) and 1 S at 1.75 Å", "C3 and C6": "3 C at 1.37 to 1.44 Å", "C5": "1 C at 1.39 Å and 2 S at 1.71 and 1.74 Å", "C7": "2 C at 1.36 and 1.42 Å (114° apart) and 1 Br at 1.89 Å", "H1, H2 and H3": "1 C at 1.08 Å", "S1, S2 and S3": "2 C at 1.71 to 1.75 Å (89 to 94° apart)", "Br": "1 C at 1.89 Å"}, "lowest_mixture_of_other_formulas": [{"formula": "C", "share_of_atoms": 0.533}, {"formula": "H3SBr", "space_group": "R3m", "share_of_atoms": 0.333, "formation_energy_eV_per_atom": -0.253, "structure_is_from": "OQMD"}, {"formula": "S", "share_of_atoms": 0.133}], "energy_above_that_mixture_meV_per_atom": 263}, "structure": {"cell": {"a": 15.653, "b": 3.887, "c": 15.744, "beta": 116.57}, "sites": [["C", "4e", 0.0667, 0.1501, 0.3829], ["C", "4e", 0.1256, 0.205, 0.9685], ["C", "4e", 0.2181, 0.1119, 0.9777], ["C", "4e", 0.2282, 0.194, 0.8979], ["C", "4e", 0.2282, 0.5435, 0.6251], ["C", "4e", 0.2757, 0.5379, 0.5689], ["C", "4e", 0.3679, 0.6839, 0.618], ["C", "4e", 0.39, 0.7133, 0.2082], ["H", "4e", -0.0051, 0.0532, 0.3572], ["H", "4e", 0.2891, 0.158, 0.8841], ["H", "4e", 0.4544, 0.5937, 0.26], ["S", "4e", 0.1118, 0.1124, 0.0708], ["S", "4e", 0.1257, 0.1262, 0.3138], ["S", "4e", 0.2964, 0.7112, 0.7355], ["Br", "4e", 0.4506, 0.7421, 0.5613]], "relaxed_in": "r²SCAN+rVV10", "before_relaxation": {"source": "a measured one from the Crystallography Open Database", "space_group": "P2_1/c", "cell": {"a": 15.957, "b": 4.003, "c": 15.819, "beta": 116.71}, "sites": [["C", "4e", 0.0706, 0.159, 0.3875], ["C", "4e", 0.1248, 0.202, 0.9679], ["C", "4e", 0.2163, 0.1053, 0.9768], ["C", "4e", 0.2252, 0.181, 0.8971], ["C", "4e", 0.2295, 0.54, 0.6243], ["C", "4e", 0.2744, 0.539, 0.5684], ["C", "4e", 0.3635, 0.679, 0.6144], ["C", "4e", 0.3868, 0.72, 0.2054], ["H", "4e", 0.0105, 0.0798, 0.3717], ["H", "4e", 0.2786, 0.1417, 0.889], ["H", "4e", 0.4438, 0.6234, 0.246], ["S", "4e", 0.1156, 0.1153, 0.0729], ["S", "4e", 0.1237, 0.1393, 0.3138], ["S", "4e", 0.297, 0.7045, 0.7344], ["Br", "4e", 0.4454, 0.7374, 0.5593]]}}, "measured": ["Measured at an unlisted temperature: a = 15.957 Å, b = 4.003 Å, c = 15.819 Å and β = 116.71° (Journal of Organic Chemistry, 2013; COD 4028029). The relaxed volume is 5.1% smaller. In the measured cell, the relaxed fractional coordinates put every atom but H within 0.08 Å of its measured place, and every H within 0.28 Å. A measured place of H is often rough, above all where it was found with X-rays, which hardly see H and put it too near the atom that it is bonded to."], "notes_on_the_results": {"notes": ["DFT reaches this structure both by itself and after a learned potential has taken the relaxation's first steps. No distortion of lower symmetry was looked for, except any that an order of spins or orbitals brings, so the crystal may be unstable against one.", "Its volume ends 5% smaller than in the measured structure from which it began. The calculation leaves out thermal and zero-point expansion.", "The strongest bonds, judged by their lengths, form separate C₈H₃S₃Br groups, and the shortest contact between those is H–H at 2.51 Å. Between atoms other than H it is S–S at 3.32 Å.", "No moments survive from a start with parallel spins.", "The band gap is indirect, from the zone-boundary point k = (0.5, 0, 0) to a point near k = (0.18, 0, −0.52). At their nearest, the two edges' k-points lie 0.20 Å⁻¹ apart. The least direct gap lies at Γ. Here k is in the reciprocal axes of the conventional cell."]}, "run_times": {"relaxation_and_ground_state": ["The learned potential PET-MAD, first guess at the structure, which DFT may not use (60 atoms): 27 s on 4 vCPUs (Intel Xeon).", "r²SCAN+rVV10 single point, 2 runs (60 atoms, 18 k-points, spin-polarised): 15 to 20 s each on 16 vCPUs (AMD EPYC).", "r²SCAN+rVV10 relaxation, 4 runs (60 atoms): from 19 s (15 k-points, 5 steps) to 49 s (18 k-points, 12 steps) on 16 vCPUs, summing to 2.2 min.", "r²SCAN+rVV10 single point with band energies, 3 runs (60 atoms, 18 k-points): from 21 s (bands at 25 k-points) to 26 s (bands at 35 k-points) on 16 vCPUs, summing to 69 s.", "Together these used 65 vCPU-minutes."]}}